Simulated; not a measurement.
{"formula": "CsNaMgTe2", "space_group": "C2/m", "property": "band gap", "method": {"name": "HSE06, without phonons or spin–orbit coupling, but for the values that name the coupling", "program": "dft", "known_error": "In our tests on 150 semiconductors to which it gave 1 to 4 eV, HSE06 missed the measured gap by 0.3 eV on average, and was up to about 1 eV too narrow in ionic ones."}, "notes": ["The change that spin–orbit coupling makes to the gap is from HSE06 made self-consistent with it.", "In our tests on 16 gaps under 4 eV, HSE06 with the coupling was 0.2 eV narrower than measured on average, and it can be 1 eV narrower in an ionic crystal.", "Coordinates of k are in the reciprocal axes of the conventional cell."], "values": {"band_gap_eV": 2.85, "gap_type": "direct", "valence_top_at": "Γ", "conduction_bottom_at": "Γ", "least_direct_gap_eV": 2.85, "band_gap_with_spin_orbit_eV": 2.64, "least_direct_gap_with_spin_orbit_eV": 2.64}, "structure": {"cell": {"a": 15.895, "b": 4.766, "c": 11.834, "beta": 122.81}, "sites": [["Cs", "4i", 0.1708, 0, 0.1296], ["Na", "4i", 0.3483, 0, 0.5782], ["Mg", "4i", 0.0339, 0, 0.6761], ["Te", "4i", 0.157, 0, 0.5766], ["Te", "4i", 0.4437, 0, 0.1748]], "relaxed_in": "r²SCAN+rVV10", "starting_structure": "a calculated one from the Alexandria database"}, "ground_state": {"method": "r²SCAN+rVV10", "program": "dft", "energy_above_hull_meV_per_atom": 30, "band_gap_eV": 2.53, "band_gap_with_spin_orbit_eV": 2.38, "magnetic_order": "none"}, "notes_on_the_results": {"notes": ["The valence bands are as high at a point near k = (0.84, 0, −0.21), to within 0.01 eV."]}, "run_times": {"this_property": ["HSE06 single point with band energies, 2 runs (10 atoms): 19 s (16 k-points, bands at 1 k-point) and 25 s (30 k-points, bands at 6 k-points) on 16 vCPUs (Intel Xeon).", "HSE06+SOC single point with band energies (10 atoms, 16 k-points, bands at 1 k-point): 47 s on 32 vCPUs (Intel Xeon).", "Together these used 37 vCPU-minutes."]}}